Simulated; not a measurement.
{"formula": "Ca2ZnAsP", "space_group": "Cmc2_1", "property": "Pockels effect", "method": {"name": "r²SCAN perturbation theory for χ⁽²⁾, the Raman tensors, the Born charges and the vibrations at Γ, in a clamped cell at 0 K and at low optical frequency", "program": "The DFT code, with our own scripts for combining those by Veithen, Gonze and Ghosez's formula", "known_error": "In our tests on three crystals whose gaps in r²SCAN are under 1.5 eV, CdSe's r was 0.9 times the measured one, GaAs's 1.4 times, and CuCl's had the wrong sign."}, "notes": ["r is in Voigt's notation, with x, y and z along a, b and c. Symmetry gives the entries that aren't listed, and all change sign in the inverted crystal.", "Each largest value is over all polarisations of the light and directions of the field. The field's sense, which isn't given, is the one that makes r positive, and its parts' signs follow that.", "A field E changes the refractive index n by −n³rE/2.", "The remaining notes are on the crystal's structure and ground state.", "The gap in r²SCAN is typically 20 to 30% too narrow, by our tests."], "structure": {"cell": {"a": 4.141, "b": 15.839, "c": 6.933}, "sites": [["Ca", "4a", 0, 0.0289, 0], ["Ca", "4a", 0, 0.1999, 0.3196], ["Zn", "4a", 0, 0.4071, 0.1498], ["As", "4a", 0, 0.1711, 0.7435], ["P", "4a", 0, 0.4391, 0.7925]], "relaxed_in": "r²SCAN", "starting_structure": "a calculated one from the Open Quantum Materials Database"}, "values": {"largest_r_pm_per_V": 1.26, "largest_n3r_pm_per_V": 32.4, "largest_n3r_over_the_permittivity_along_the_field_pm_per_V": 1.94, "of_the_largest_r": {"light_polarised": "along b", "field": "along c", "electrons_part_pm_per_V": 0.35, "ions_part_pm_per_V": 0.91, "clamped_permittivity_along_the_field": 16.7, "vibrations_that_give_most": [{"frequency_cm-1": 88, "part_pm_per_V": 0.62, "kinetic_energy": "78% on Zn and 19% on As"}, {"frequency_cm-1": 242, "part_pm_per_V": -0.48, "kinetic_energy": "49% on P, 28% on Ca and 17% on As"}, {"frequency_cm-1": 189, "part_pm_per_V": 0.46, "kinetic_energy": "72% on Ca and 22% on As"}]}, "r_pm_per_V": {"r23": 1.26, "r33": 1.1, "r13": 0.47, "r51": -0.22, "r42": 0.12}, "electrons_parts_pm_per_V": {"r23": 0.35, "r33": 1.09, "r13": -0.13, "r51": -0.14, "r42": 0.35}, "ions_parts_pm_per_V": {"r23": 0.91, "r33": 0.01, "r13": 0.6, "r51": -0.08, "r42": -0.23}, "refractive_indices_for_light_polarised": {"along a": 3.003, "along b": 2.951, "along c": 2.943}}, "ground_state": {"method": "r²SCAN", "program": "dft", "energy_above_hull_meV_per_atom": 5, "magnetic_order": "none"}, "notes_on_the_results": {"notes": ["The electrons' response keeps r²SCAN's own gap, which is about 1.3 eV on its k-mesh, though a mesh can miss the band edges. The cell is clamped, as above its acoustic resonances, so the part that a piezoelectric strain adds is left out.", "The product n³r is largest for about the same light and field as r.", "The ratio of n³r to the clamped permittivity along the field is largest for about the same light and field as r."]}, "run_times": {"this_property": ["r²SCAN DFPT Raman tensors and χ⁽²⁾ with their ground state (10 atoms, 48 k-points, 384-point k-mesh for the density and further k-points of its own for the field's response): 13 min on 16 vCPUs (AMD EPYC).", "r²SCAN DFPT Γ-point phonons, permittivity and Born charges with their ground state (10 atoms, 135 k-points, further k-points of its own for the field's response): 50 s on 16 vCPUs (AMD EPYC).", "Together these used 3.8 vCPU-hours."]}}